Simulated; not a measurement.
{"formula": "Zr3Al", "space_group": "Pm-3m", "property": "the elastic constants, and the bulk, shear and Young's moduli", "method": {"name": "small strains, starting from the crystal as relaxed in MS2", "program": "VASP 6.6.1", "run_in": "MS2", "as_run": ["VASP strained the relaxed crystal, in MS2."], "in_general": "The cell is strained slightly along each independent direction, its atoms are relaxed, and the elastic constants are read from the stresses, in the ground state's own method and magnetic order. The moduli are Hill's means for a dense polycrystal at 0 K. They say how a perfect crystal gives at first, and nothing of when it yields or breaks. Our DFT code, VASP or ABINIT gives the forces and stresses, and our own scripts fit the constants to them. Outside our DFT code they also relax the atoms, and they correct VASP's stress for its cutoff."}, "notes": ["VASP strained the relaxed crystal, in MS2."], "structure": {"cell": {"a": 4.362}, "sites": [["Zr", "3c", 0, 0.5, 0.5], ["Al", "1a", 0, 0, 0]], "relaxed_in": "MS2", "starting_structure": "a calculated one from the Materials Project"}, "values": {"bulk_modulus_in_GPa": 103, "shear_modulus_in_GPa": 58, "Young's_modulus_in_GPa": 148}, "notes_on_the_results": {"notes": ["Elastic constants in GPa (atoms relaxed under strains of about 2%): C₁₁ = 154, C₁₂ = 78.4, C₄₄ = 78.6.", "A polycrystal, by Hill's mean: bulk modulus 103 GPa, shear modulus 58.5 GPa, Young's modulus 148 GPa, Poisson's ratio 0.26."]}, "run_times": {"this_calculation": ["The learned potential PET-OMat, finite-difference Hessian to precondition DFT's relaxation, 2 runs (4 atoms): 1 s each on 4 vCPUs (Intel Xeon).", "VASP, MS2 relaxation in a fixed cell for the elastic constants, 2 runs (4 atoms, 17×17×17 k-mesh, 1 step): 3.5 to 4.0 min each on 16 vCPUs (AMD EPYC).", "Together these used 2.0 vCPU-hours."]}}